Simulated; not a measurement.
{"pair": "Ga–Mo", "atomic_numbers": [31, 42], "series": ["Short-range repulsion between Ga and another atom", "Short-range repulsion between Mo and another atom"], "about": "The energy of two neutral atoms as they're pushed together, over that of the separate atoms in the same method. It sets how an ion scatters and slows in plasma etching, sputtering and implantation. Each value is that of the lowest electronic state found with the nuclei at rest. A real collision can be too fast to stay in that state, and can eject electrons, and in a solid the neighbours change the last few eV.", "method": "All-electron calculations in PySCF, spin-unrestricted, with scalar relativity (spin-free X2C), Gaussian nuclei, density fitting and no spin–orbit coupling. The basis is Dyall's uncontracted all-electron triple-zeta one, to which we added even-tempered diffuse functions, and d and f functions in its gaps. It has no counterpoise correction. Of the functionals, r²SCAN is the main one, and only ωB97M-V has a term for dispersion.", "search": "At each distance r²SCAN searched the spins and the numbers of filled σ, π, δ and φ orbitals, in the like double-zeta basis, with real orbitals and the symmetry C2v. It moved one electron at a time, tried the neighbouring distances' configurations and orbitals, and tried opposite spins on the two atoms. The other methods ranked up to twelve of its configurations within 2 eV of its lowest, in that basis. Its own lowest few and each of theirs were then run in the triple-zeta basis, where each method gives its lowest. They all start from r²SCAN's orbitals, so they can miss a state that it puts higher or lacks, as where Hartree–Fock would part the two spins further, or slide into another of the same symmetry. No solution's stability was tested, so one may be a saddle point, and too high. For each free atom, up to eight within 2 eV were run in every method. A d-block atom was also run from every high-spin filling of its s and d orbitals, and of their hybrids. Under about 100 eV, Hartree–Fock then made a like search of its own for the pair, and gives the lower of its two results. MP2 and CCSD(T) weren't run on that search's states.", "correlated_methods": "CCSD(T) is unrestricted MP2 in the triple-zeta basis, plus the difference between CCSD(T) and MP2 in the double-zeta one, without its highest empty orbitals. For the pair it's the lowest over the configurations that are lowest in r²SCAN, ωB97M-V or MP2. A run with an amplitude over 0.6 has broken down, and isn't counted, for the pair or for an atom. CCSD(T) also needs the same Hartree–Fock determinant in both bases. So under 100 eV it isn't given where a jump in the difference between their MP2 correlation energies suggests otherwise, as at about 0.2% of points. MP2 and CCSD(T) correlate the outer 27 of the 73 electrons, and are given only at distances where a gap still lies between those and the rest. In MP2 tests of four heavy pairs that freeze shallow shells, that raised the repulsion by up to 4% at 20 to 110 eV, and by up to 16% at a few eV.", "formulas": "ZBL, Kr–C and Molière aren't calculations of this pair. They're the general screened Coulomb formulas that simulators of sputtering and implantation use, with the last two on Firsov's screening length, as in SDTrimSP's manual (Mutzke et al., report IPP 2019-02).", "numerical_checks": "A sample of 89 pairs was searched again, about twice as widely. Atoms with open d shells are the hardest to search, and there is one such atom in 39 of those pairs, and two in 14. Of the sample's 1845 distances, the second search was over 0.05 eV lower at 5 (at worst by 0.08 eV, for Mg–La at 2.2 Å, or 4% of its energy of 2.11 eV), and the first at 4 (at worst by 0.12 eV, for Br–Zr at 2 Å, or 7.1% of its energy of -1.67 eV). At 24 test geometries of 12 pairs, a much finer grid, exact integrals on the same density, and dropping fewer nearly dependent functions each moved r²SCAN's repulsion by at most 0.004 eV, and at most 0.7%.", "lab_check": "This sort of pair hasn't been checked against measurements, which we have only for pairs of noble gases. Pairs of noble gases missed our check against 26 curves of 14 pairs, which were fitted to the scattering of fast beams between 1954 and 1974, and mostly come from one review (Leonas, Sov. Phys. Usp. 15, 266 (1973)). At the middles of those curves, from 0.4 to 78 eV, r²SCAN's closest approach is off by a mean 5.4% (the mark was 5%, the signed mean is +3.7% and the worst 13%), CCSD(T)'s by 5.4% and the ZBL formula's by 9.7%. In its changes between pairs, of a mean 0.61 Å, r²SCAN is off by 21% (the mark was a third), with the right sign in 219 of the 222 over 0.1 Å.", "free_atoms_in_r²SCAN": {"Ga": {"spin": 1, "highest_filled_level_eV": -3.18}, "Mo": {"spin": 6, "highest_filled_level_eV": -4.82}}, "energies_eV": [{"distance_Å": 0.3, "r²SCAN": 8275.9, "LDA": 8256.0, "PBE0": 8271.0, "ωB97M-V": 8275.5, "Hartree–Fock": 8283.1, "ZBL": 8397.7, "Kr–C": 8188.5, "Molière": 8575.5}, {"distance_Å": 0.35, "r²SCAN": 5574.0, "LDA": 5557.6, "PBE0": 5571.2, "ωB97M-V": 5574.6, "Hartree–Fock": 5584.5, "ZBL": 5655.4, "Kr–C": 5526.4, "Molière": 6038.1}, {"distance_Å": 0.4, "r²SCAN": 3855.5, "LDA": 3841.6, "PBE0": 3852.6, "ωB97M-V": 3855.7, "Hartree–Fock": 3862.2, "ZBL": 3940.1, "Kr–C": 3848.8, "Molière": 4387.5}, {"distance_Å": 0.45, "r²SCAN": 2760.1, "LDA": 2748.5, "PBE0": 2757.9, "ωB97M-V": 2760.5, "Hartree–Fock": 2766.1, "MP2": 2761.9, "CCSD(T)": 2762.4, "ZBL": 2820.9, "Kr–C": 2749.1, "Molière": 3260.8}, {"distance_Å": 0.5, "r²SCAN": 2037.4, "LDA": 2027.7, "PBE0": 2036.3, "ωB97M-V": 2038.3, "Hartree–Fock": 2045.6, "MP2": 2039.6, "CCSD(T)": 2040.6, "ZBL": 2064.9, "Kr–C": 2005.3, "Molière": 2464.0}, {"distance_Å": 0.6, "r²SCAN": 1081.0, "LDA": 1074.5, "PBE0": 1080.1, "ωB97M-V": 1081.2, "Hartree–Fock": 1084.9, "MP2": 1080.0, "CCSD(T)": 1080.6, "ZBL": 1165.7, "Kr–C": 1122.3, "Molière": 1457.3}, {"distance_Å": 0.7, "r²SCAN": 600.3, "LDA": 595.5, "PBE0": 599.9, "ωB97M-V": 600.5, "Hartree–Fock": 603.8, "MP2": 598.9, "CCSD(T)": 599.6, "ZBL": 693.4, "Kr–C": 661.9, "Molière": 890.1}, {"distance_Å": 0.8, "r²SCAN": 356.8, "LDA": 352.8, "PBE0": 356.6, "ωB97M-V": 356.8, "Hartree–Fock": 360.6, "MP2": 355.4, "CCSD(T)": 356.2, "ZBL": 428.8, "Kr–C": 405.9, "Molière": 555.8}, {"distance_Å": 0.9, "r²SCAN": 222.8, "LDA": 219.4, "PBE0": 222.9, "ωB97M-V": 223.0, "Hartree–Fock": 227.6, "MP2": 221.6, "CCSD(T)": 222.7, "ZBL": 273.3, "Kr–C": 256.2, "Molière": 352.7}, {"distance_Å": 1.0, "r²SCAN": 142.5, "LDA": 139.4, "PBE0": 142.7, "ωB97M-V": 142.7, "Hartree–Fock": 147.9, "MP2": 141.3, "CCSD(T)": 142.6, "ZBL": 178.6, "Kr–C": 165.4, "Molière": 226.7}, {"distance_Å": 1.1, "r²SCAN": 92.05, "LDA": 89.14, "PBE0": 92.29, "ωB97M-V": 92.2, "Hartree–Fock": 97.6, "MP2": 90.93, "CCSD(T)": 92.27, "ZBL": 119.3, "Kr–C": 108.5, "Molière": 147.2}, {"distance_Å": 1.2, "r²SCAN": 59.87, "LDA": 57.19, "PBE0": 60.12, "ωB97M-V": 59.93, "Hartree–Fock": 65.21, "MP2": 58.89, "CCSD(T)": 60.09, "ZBL": 81.16, "Kr–C": 72.12, "Molière": 96.38}, {"distance_Å": 1.3, "r²SCAN": 38.89, "LDA": 36.67, "PBE0": 39.31, "ωB97M-V": 39.27, "Hartree–Fock": 43.86, "MP2": 38.47, "CCSD(T)": 39.38, "ZBL": 56.18, "Kr–C": 48.42, "Molière": 63.54}, {"distance_Å": 1.4, "r²SCAN": 24.99, "LDA": 23.0, "PBE0": 25.38, "ωB97M-V": 25.4, "Hartree–Fock": 29.69, "MP2": 24.55, "CCSD(T)": 25.36, "ZBL": 39.51, "Kr–C": 32.78, "Molière": 42.14}, {"distance_Å": 1.5, "r²SCAN": 15.91, "LDA": 14.11, "PBE0": 16.24, "ωB97M-V": 16.22, "Hartree–Fock": 20.17, "MP2": 15.67, "CCSD(T)": 16.2, "ZBL": 28.19, "Kr–C": 22.33, "Molière": 28.09}, {"distance_Å": 1.6, "r²SCAN": 9.982, "LDA": 8.308, "PBE0": 10.26, "ωB97M-V": 10.21, "Hartree–Fock": 13.89, "MP2": 9.947, "CCSD(T)": 10.2, "ZBL": 20.38, "Kr–C": 15.3, "Molière": 18.81}, {"distance_Å": 1.8, "r²SCAN": 3.64, "LDA": 2.137, "PBE0": 3.818, "ωB97M-V": 3.748, "Hartree–Fock": 6.68, "MP2": 3.971, "CCSD(T)": 3.755, "ZBL": 11.03, "Kr–C": 7.271, "Molière": 8.53}, {"distance_Å": 2.0, "r²SCAN": 0.69, "LDA": -0.384, "PBE0": 0.926, "ωB97M-V": 1.093, "Hartree–Fock": 3.079, "MP2": 1.158, "CCSD(T)": 0.952, "ZBL": 6.212, "Kr–C": 3.504, "Molière": 3.916}, {"distance_Å": 2.2, "r²SCAN": -0.606, "LDA": -1.53, "PBE0": -0.39, "ωB97M-V": -0.215, "Hartree–Fock": 1.338, "MP2": -0.085, "CCSD(T)": -0.343, "ZBL": 3.609, "Kr–C": 1.706, "Molière": 1.816}, {"distance_Å": 2.4, "r²SCAN": -1.007, "LDA": -1.867, "PBE0": -0.843, "ωB97M-V": -0.847, "Hartree–Fock": 0.453, "MP2": -0.698, "CCSD(T)": -0.954, "ZBL": 2.148, "Kr–C": 0.838, "Molière": 0.849}], "closest_approach": {"about": "The turning point of a head-on collision with that energy in the centre-of-mass frame, by interpolating each method's energies.", "values": [{"energy_eV": 1, "distance_Å": {"r²SCAN": 1.969, "LDA": 1.871, "PBE0": 1.992, "ωB97M-V": 2.01, "Hartree–Fock": 2.259, "MP2": 2.018, "CCSD(T)": 1.995, "ZBL": 2.708, "Kr–C": 2.35, "Molière": 2.357}, "formulas'_errors_in_%_of_r²SCAN's_distance": {"ZBL": 37.5, "Kr–C": 19.4, "Molière": 19.7}, "of_the_methods_but_Hartree–Fock": {"spread_in_%_of_r²SCAN's_distance": 7.5, "against_ZBL": "all stop the atoms closer together"}}, {"energy_eV": 3, "distance_Å": {"r²SCAN": 1.832, "LDA": 1.758, "PBE0": 1.842, "ωB97M-V": 1.842, "Hartree–Fock": 2.007, "MP2": 1.853, "CCSD(T)": 1.84, "ZBL": 2.27, "Kr–C": 2.043, "Molière": 2.069}, "formulas'_errors_in_%_of_r²SCAN's_distance": {"ZBL": 23.9, "Kr–C": 11.5, "Molière": 12.9}, "of_the_methods_but_Hartree–Fock": {"spread_in_%_of_r²SCAN's_distance": 5.2, "against_ZBL": "all stop the atoms closer together"}}, {"energy_eV": 10, "distance_Å": {"r²SCAN": 1.6, "LDA": 1.566, "PBE0": 1.605, "ωB97M-V": 1.604, "Hartree–Fock": 1.69, "MP2": 1.599, "CCSD(T)": 1.604, "ZBL": 1.833, "Kr–C": 1.714, "Molière": 1.76}, "formulas'_errors_in_%_of_r²SCAN's_distance": {"ZBL": 14.6, "Kr–C": 7.1, "Molière": 10.0}, "of_the_methods_but_Hartree–Fock": {"spread_in_%_of_r²SCAN's_distance": 2.5, "against_ZBL": "all stop the atoms closer together"}}, {"energy_eV": 30, "distance_Å": {"r²SCAN": 1.359, "LDA": 1.344, "PBE0": 1.362, "ωB97M-V": 1.362, "Hartree–Fock": 1.397, "MP2": 1.356, "CCSD(T)": 1.362, "ZBL": 1.481, "Kr–C": 1.423, "Molière": 1.484}, "formulas'_errors_in_%_of_r²SCAN's_distance": {"ZBL": 9.0, "Kr–C": 4.7, "Molière": 9.2}, "of_the_methods_but_Hartree–Fock": {"spread_in_%_of_r²SCAN's_distance": 1.4, "against_ZBL": "all stop the atoms closer together"}}, {"energy_eV": 100, "distance_Å": {"r²SCAN": 1.081, "LDA": 1.074, "PBE0": 1.081, "ωB97M-V": 1.081, "Hartree–Fock": 1.094, "MP2": 1.078, "CCSD(T)": 1.081, "ZBL": 1.145, "Kr–C": 1.12, "Molière": 1.191}, "formulas'_errors_in_%_of_r²SCAN's_distance": {"ZBL": 5.9, "Kr–C": 3.6, "Molière": 10.2}, "of_the_methods_but_Hartree–Fock": {"spread_in_%_of_r²SCAN's_distance": 0.7, "against_ZBL": "all stop the atoms closer together"}}, {"energy_eV": 300, "distance_Å": {"r²SCAN": 0.836, "LDA": 0.833, "PBE0": 0.836, "ωB97M-V": 0.836, "Hartree–Fock": 0.839, "MP2": 0.835, "CCSD(T)": 0.836, "ZBL": 0.879, "Kr–C": 0.865, "Molière": 0.936}, "formulas'_errors_in_%_of_r²SCAN's_distance": {"ZBL": 5.1, "Kr–C": 3.5, "Molière": 12.0}, "of_the_methods_but_Hartree–Fock": {"spread_in_%_of_r²SCAN's_distance": 0.3, "against_ZBL": "all stop the atoms closer together"}}, {"energy_eV": 1000, "distance_Å": {"r²SCAN": 0.613, "LDA": 0.612, "PBE0": 0.613, "ωB97M-V": 0.613, "Hartree–Fock": 0.613, "MP2": 0.613, "CCSD(T)": 0.613, "ZBL": 0.629, "Kr–C": 0.621, "Molière": 0.676}, "formulas'_errors_in_%_of_r²SCAN's_distance": {"ZBL": 2.6, "Kr–C": 1.4, "Molière": 10.3}, "of_the_methods_but_Hartree–Fock": {"spread_in_%_of_r²SCAN's_distance": 0.2, "against_ZBL": "all stop the atoms closer together"}}, {"energy_eV": 3000, "distance_Å": {"r²SCAN": 0.4371, "LDA": 0.4364, "PBE0": 0.4369, "ωB97M-V": 0.4371, "Hartree–Fock": 0.4374, "ZBL": 0.4405, "Kr–C": 0.4367, "Molière": 0.4646}, "formulas'_errors_in_%_of_r²SCAN's_distance": {"ZBL": 0.8, "Kr–C": -0.1, "Molière": 6.3}, "of_the_methods_but_Hartree–Fock": {"spread_in_%_of_r²SCAN's_distance": 0.1, "against_ZBL": "all stop the atoms closer together"}}]}, "momentum_transfer_cross_section": {"about": "The classical scattering integral of 1 − cos θ over the impact area, at that energy in the centre-of-mass frame, by our own quadrature. A calculated curve counts only where it's positive, so the pair's attraction is left out. The nuclear stopping is the energy that the moving atom loses to one at rest, integrated over the impact area, and so is that area times half its loss in a head-on collision. It's for the elements' mean masses, and leaves out electronic stopping.", "values": [{"energy_eV": 100, "area_Å²": {"r²SCAN": 4.27, "LDA": 4.21, "PBE0": 4.27, "ωB97M-V": 4.27, "Hartree–Fock": 4.39, "MP2": 4.23, "CCSD(T)": 4.27, "ZBL": 4.81, "Kr–C": 4.57, "Molière": 5.1}, "formulas'_errors_in_%_of_r²SCAN's_area": {"ZBL": 12.8, "Kr–C": 7.1, "Molière": 19.5}, "nuclear_stopping": {"Ga on Mo": {"energy_in_the_laboratory_eV": 173, "eV_Å²": {"r²SCAN": 359.0, "ZBL": 405.0}}, "Mo on Ga": {"energy_in_the_laboratory_eV": 238, "eV_Å²": {"r²SCAN": 494.0, "ZBL": 557.0}}}}, {"energy_eV": 300, "area_Å²": {"r²SCAN": 2.64, "LDA": 2.62, "PBE0": 2.64, "ωB97M-V": 2.64, "Hartree–Fock": 2.66, "MP2": 2.63, "CCSD(T)": 2.64, "ZBL": 2.91, "Kr–C": 2.81, "Molière": 3.25}, "formulas'_errors_in_%_of_r²SCAN's_area": {"ZBL": 10.2, "Kr–C": 6.7, "Molière": 23.4}, "nuclear_stopping": {"Ga on Mo": {"energy_in_the_laboratory_eV": 518, "eV_Å²": {"r²SCAN": 666.0, "ZBL": 734.0}}, "Mo on Ga": {"energy_in_the_laboratory_eV": 713, "eV_Å²": {"r²SCAN": 916.0, "ZBL": 1010.0}}}}, {"energy_eV": 1000, "area_Å²": {"r²SCAN": 1.43, "LDA": 1.43, "PBE0": 1.43, "ωB97M-V": 1.43, "Hartree–Fock": 1.44, "MP2": 1.43, "CCSD(T)": 1.43, "ZBL": 1.55, "Kr–C": 1.51, "Molière": 1.79}, "formulas'_errors_in_%_of_r²SCAN's_area": {"ZBL": 7.8, "Kr–C": 5.1, "Molière": 24.7}, "nuclear_stopping": {"Ga on Mo": {"energy_in_the_laboratory_eV": 1727, "eV_Å²": {"r²SCAN": 1210.0, "ZBL": 1300.0}}, "Mo on Ga": {"energy_in_the_laboratory_eV": 2376, "eV_Å²": {"r²SCAN": 1660.0, "ZBL": 1790.0}}}}, {"energy_eV": 3000, "area_Å²": {"r²SCAN": 0.777, "LDA": 0.775, "PBE0": 0.777, "ωB97M-V": 0.777, "Hartree–Fock": 0.778, "ZBL": 0.793, "Kr–C": 0.778, "Molière": 0.906}, "formulas'_errors_in_%_of_r²SCAN's_area": {"ZBL": 2.1, "Kr–C": 0.1, "Molière": 16.6}, "nuclear_stopping": {"Ga on Mo": {"energy_in_the_laboratory_eV": 5180, "eV_Å²": {"r²SCAN": 1960.0, "ZBL": 2000.0}}, "Mo on Ga": {"energy_in_the_laboratory_eV": 7128, "eV_Å²": {"r²SCAN": 2700.0, "ZBL": 2760.0}}}}]}, "electronic_states": {"about": "In r²SCAN. The screening is the energy as a share of the bare nuclei's repulsion. The spin is the excess of electrons with one spin over those with the other, or 2S. Where S² is well over S(S + 1), the determinant mixes several spin states, and its spin needn't be the true ground state's. Other methods' spins are given where their lowest configuration's differs. A dipole is positive if the second atom's end is. The next configuration's energy is over the lowest's, and is given only where one that was run lies within 1 eV. It has to differ in its numbers of σ, π, δ or φ electrons, or of doubly filled orbitals.", "values": [{"distance_Å": 0.3, "screening": 0.132, "electrons": "29 σ, 32 π, 12 δ", "spin": 1, "S²": 0.76, "highest_filled_level_eV": -3.66, "dipole_D": -1.66, "starts_tried": 6}, {"distance_Å": 0.35, "screening": 0.104, "electrons": "29 σ, 32 π, 12 δ", "spin": 1, "S²": 0.76, "highest_filled_level_eV": -3.55, "dipole_D": -1.12, "starts_tried": 9}, {"distance_Å": 0.4, "screening": 0.0823, "electrons": "29 σ, 32 π, 12 δ", "spin": 1, "S²": 0.77, "highest_filled_level_eV": -3.98, "dipole_D": 0.36, "next_configuration_eV": 0.47, "starts_tried": 10}, {"distance_Å": 0.45, "screening": 0.0662, "electrons": "29 σ, 32 π, 12 δ", "spin": 1, "S²": 0.76, "highest_filled_level_eV": -4.02, "dipole_D": 0.46, "next_configuration_eV": 0.82, "starts_tried": 10}, {"distance_Å": 0.5, "screening": 0.0543, "electrons": "29 σ, 32 π, 12 δ", "spin": 1, "S²": 0.75, "highest_filled_level_eV": -4.48, "dipole_D": 3.27, "starts_tried": 12}, {"distance_Å": 0.6, "screening": 0.0346, "electrons": "30 σ, 31 π, 12 δ", "spin": 1, "S²": 0.76, "highest_filled_level_eV": -4.15, "dipole_D": 3.85, "next_configuration_eV": 0.85, "starts_tried": 16}, {"distance_Å": 0.7, "screening": 0.0224, "electrons": "30 σ, 31 π, 12 δ", "spin": 1, "S²": 0.76, "highest_filled_level_eV": -4.21, "dipole_D": 4.09, "next_configuration_eV": 0.41, "starts_tried": 15}, {"distance_Å": 0.8, "screening": 0.0152, "electrons": "30 σ, 31 π, 12 δ", "spin": 1, "S²": 0.76, "highest_filled_level_eV": -4.28, "dipole_D": 4.42, "next_configuration_eV": 0.26, "starts_tried": 19}, {"distance_Å": 0.9, "screening": 0.0107, "electrons": "30 σ, 32 π, 11 δ", "spin": 1, "S²": 0.75, "highest_filled_level_eV": -4.69, "dipole_D": 5.18, "next_configuration_eV": 0.17, "starts_tried": 19}, {"distance_Å": 1.0, "screening": 0.0076, "electrons": "30 σ, 32 π, 11 δ", "spin": 1, "S²": 0.75, "highest_filled_level_eV": -4.8, "dipole_D": 4.9, "next_configuration_eV": 0.84, "starts_tried": 14}, {"distance_Å": 1.1, "screening": 0.0054, "electrons": "30 σ, 32 π, 11 δ", "spin": 1, "S²": 0.76, "highest_filled_level_eV": -4.25, "dipole_D": 4.51, "starts_tried": 14}, {"distance_Å": 1.2, "screening": 0.00383, "electrons": "30 σ, 32 π, 11 δ", "spin": 1, "S²": 0.76, "highest_filled_level_eV": -3.77, "dipole_D": 4.11, "spin_in_other_methods": {"Hartree–Fock": 3}, "next_configuration_eV": 0.34, "starts_tried": 18}, {"distance_Å": 1.3, "screening": 0.0027, "electrons": "31 σ, 32 π, 10 δ", "spin": 3, "S²": 3.77, "highest_filled_level_eV": -4.27, "dipole_D": 2.73, "spin_in_other_methods": {"ωB97M-V": 1, "MP2": 1}, "next_configuration_eV": 0.44, "starts_tried": 15}, {"distance_Å": 1.4, "screening": 0.00187, "electrons": "31 σ, 32 π, 10 δ", "spin": 3, "S²": 3.78, "highest_filled_level_eV": -4.38, "dipole_D": 2.92, "starts_tried": 15}, {"distance_Å": 1.5, "screening": 0.00127, "electrons": "31 σ, 32 π, 10 δ", "spin": 3, "S²": 3.79, "highest_filled_level_eV": -4.52, "dipole_D": 2.87, "starts_tried": 16}, {"distance_Å": 1.6, "screening": 0.000852, "electrons": "31 σ, 32 π, 10 δ", "spin": 3, "S²": 3.8, "highest_filled_level_eV": -4.38, "dipole_D": 2.76, "starts_tried": 15}, {"distance_Å": 1.8, "screening": 0.000349, "electrons": "31 σ, 32 π, 10 δ", "spin": 3, "S²": 3.85, "highest_filled_level_eV": -4.02, "dipole_D": 2.65, "spin_in_other_methods": {"Hartree–Fock": 5}, "next_configuration_eV": 0.25, "starts_tried": 19}, {"distance_Å": 2.0, "screening": 7.36e-05, "electrons": "32 σ, 31 π, 10 δ", "spin": 5, "S²": 8.88, "highest_filled_level_eV": -4.21, "dipole_D": 0.89, "next_configuration_eV": 0.45, "starts_tried": 16}, {"distance_Å": 2.2, "screening": -7.11e-05, "electrons": "32 σ, 31 π, 10 δ", "spin": 5, "S²": 9.02, "highest_filled_level_eV": -3.83, "dipole_D": 1.1, "next_configuration_eV": 0.39, "starts_tried": 21}, {"distance_Å": 2.4, "screening": -0.000129, "electrons": "32 σ, 31 π, 10 δ", "spin": 5, "S²": 9.19, "highest_filled_level_eV": -3.57, "dipole_D": 1.25, "spin_in_other_methods": {"Hartree–Fock": 7}, "next_configuration_eV": 0.07, "starts_tried": 20}]}, "convergence_with_the_basis": [{"distance_Å": 0.45, "r²SCAN_eV": {"double_zeta": 2791.7, "triple_zeta": 2760.1, "quadruple_zeta": 2755.9}, "triple_over_quadruple_in_%": 0.2}, {"distance_Å": 0.8, "r²SCAN_eV": {"double_zeta": 359.5, "triple_zeta": 356.8, "quadruple_zeta": 355.5}, "triple_over_quadruple_in_%": 0.4}, {"distance_Å": 1.4, "r²SCAN_eV": {"double_zeta": 25.16, "triple_zeta": 24.99, "quadruple_zeta": 24.85}, "triple_over_quadruple_in_%": 0.6}, {"distance_Å": 1.8, "r²SCAN_eV": {"double_zeta": 3.667, "triple_zeta": 3.64, "quadruple_zeta": 3.616}, "triple_over_quadruple_in_%": 0.6}], "against_VASP": {"about": "How close VASP's PAW files can come. These are other runs than those above: r²SCAN without spin and with Fermi smearing of 0.3 eV, for the pair and its atoms, so that both codes treat spin and occupations alike. The values are free energies. VASP had its PBE-made files, a cubic box of 11 Å and the stated cutoff. Its error is against PySCF with all electrons, and includes those of its frozen cores, its overlapping spheres, its cutoff and its box, and that of PySCF's basis. The box's reached 3.5% in tests with Cs, at 3 eV. VASP's error is given as a percentage only where the all-electron repulsion is over 3 eV. A null is a run that didn't converge or finish, as VASP's may not where its spheres overlap far.", "values": [{"distance_Å": 1.0, "all_electrons_eV": 138.9, "VASP_eV": {"Ga and Mo at 400 eV": 48.72, "Ga_d and Mo_pv at 400 eV": 111.3, "Ga_sv_GW and Mo_sv_GW at 900 eV": 162.9}, "error_in_%": {"Ga and Mo at 400 eV": -64.9, "Ga_d and Mo_pv at 400 eV": -19.9, "Ga_sv_GW and Mo_sv_GW at 900 eV": 17.3}}, {"distance_Å": 1.1, "all_electrons_eV": 88.51, "VASP_eV": {"Ga and Mo at 400 eV": 35.62, "Ga_d and Mo_pv at 400 eV": 66.71, "Ga_sv_GW and Mo_sv_GW at 900 eV": 96.43}, "error_in_%": {"Ga and Mo at 400 eV": -59.8, "Ga_d and Mo_pv at 400 eV": -24.6, "Ga_sv_GW and Mo_sv_GW at 900 eV": 8.9}}, {"distance_Å": 1.2, "all_electrons_eV": 56.33, "VASP_eV": {"Ga and Mo at 400 eV": 25.74, "Ga_d and Mo_pv at 400 eV": 40.71, "Ga_sv_GW and Mo_sv_GW at 900 eV": 58.72}, "error_in_%": {"Ga and Mo at 400 eV": -54.3, "Ga_d and Mo_pv at 400 eV": -27.7, "Ga_sv_GW and Mo_sv_GW at 900 eV": 4.2}}, {"distance_Å": 1.3, "all_electrons_eV": 35.73, "VASP_eV": {"Ga and Mo at 400 eV": 18.0, "Ga_d and Mo_pv at 400 eV": 25.62, "Ga_sv_GW and Mo_sv_GW at 900 eV": 36.38}, "error_in_%": {"Ga and Mo at 400 eV": -49.6, "Ga_d and Mo_pv at 400 eV": -28.3, "Ga_sv_GW and Mo_sv_GW at 900 eV": 1.8}}, {"distance_Å": 1.4, "all_electrons_eV": 22.38, "VASP_eV": {"Ga and Mo at 400 eV": 12.1, "Ga_d and Mo_pv at 400 eV": 16.54, "Ga_sv_GW and Mo_sv_GW at 900 eV": 22.53}, "error_in_%": {"Ga and Mo at 400 eV": -45.9, "Ga_d and Mo_pv at 400 eV": -26.1, "Ga_sv_GW and Mo_sv_GW at 900 eV": 0.7}}, {"distance_Å": 1.5, "all_electrons_eV": 13.52, "VASP_eV": {"Ga and Mo at 400 eV": 7.681, "Ga_d and Mo_pv at 400 eV": 10.66, "Ga_sv_GW and Mo_sv_GW at 900 eV": 13.57}, "error_in_%": {"Ga and Mo at 400 eV": -43.2, "Ga_d and Mo_pv at 400 eV": -21.1, "Ga_sv_GW and Mo_sv_GW at 900 eV": 0.4}}, {"distance_Å": 1.6, "all_electrons_eV": 7.574, "VASP_eV": {"Ga and Mo at 400 eV": 4.394, "Ga_d and Mo_pv at 400 eV": 6.518, "Ga_sv_GW and Mo_sv_GW at 900 eV": 7.624}, "error_in_%": {"Ga and Mo at 400 eV": -42.0, "Ga_d and Mo_pv at 400 eV": -13.9, "Ga_sv_GW and Mo_sv_GW at 900 eV": 0.7}}, {"distance_Å": 1.8, "all_electrons_eV": 1.04, "VASP_eV": {"Ga and Mo at 400 eV": 0.188, "Ga_d and Mo_pv at 400 eV": 1.182, "Ga_sv_GW and Mo_sv_GW at 900 eV": 1.066}}, {"distance_Å": 2.0, "all_electrons_eV": -1.641, "VASP_eV": {"Ga and Mo at 400 eV": -1.873, "Ga_d and Mo_pv at 400 eV": -1.534, "Ga_sv_GW and Mo_sv_GW at 900 eV": -1.629}}, {"distance_Å": 2.2, "all_electrons_eV": -2.567, "VASP_eV": {"Ga and Mo at 400 eV": -2.637, "Ga_d and Mo_pv at 400 eV": -2.529, "Ga_sv_GW and Mo_sv_GW at 900 eV": -2.557}}]}, "run_times": ["a free atom's levels in PySCF, in r²SCAN and then Hartree–Fock, to choose its frozen core, 2 runs (1 atoms): 3 to 10 s each on 16 vCPUs (AMD EPYC).", "all-electron runs of a free atom in PySCF: a search of its configurations in r²SCAN, and then LDA, PBE0, ωB97M-V, Hartree–Fock, MP2 and CCSD(T), 2 runs (1 atoms): 23 to 209 s each on 16 vCPUs (AMD EPYC).", "all-electron runs of the pair at each distance in PySCF: a search of its configurations in r²SCAN, and then LDA, PBE0, ωB97M-V, Hartree–Fock, MP2 and CCSD(T) (2 atoms): 4,263 s on 32 vCPUs (Intel Xeon).", "a search of the pair's configurations, in all-electron Hartree–Fock in PySCF (2 atoms): 3,234 s on 16 vCPUs (AMD EPYC).", "all-electron runs of a free atom in PySCF, from each high-spin filling of its s and d orbitals: r²SCAN, LDA, PBE0, ωB97M-V, Hartree–Fock, MP2 and CCSD(T) (1 atoms): 227 s on 16 vCPUs (AMD EPYC).", "all-electron r²SCAN single points without spin in PySCF, of the pair and its atoms (2 atoms): 109 s on 16 vCPUs (AMD EPYC)."]}